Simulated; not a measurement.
{"formula": "Ag2AsPS4", "space_group": "P1", "property": "electronic permittivity and Born charges", "method": {"name": "HSE06 perturbation theory, with the ions held, on the structure from r²SCAN+rVV10", "program": "our DFT code", "known_error": "In our tests of HSE06 on 19 crystals without moments, the electronic permittivity was typically 2% from the measured one, and at worst 35% too low."}, "notes": ["The indices and the reflectance, at normal incidence, hold well below the gap and above the vibrations, and the polarisability is by Clausius and Mossotti's relation. A single permittivity is a mean over directions, and the single index and the reflectance follow from the mean electronic permittivity. The principal indices are listed lowest first, and the birefringence is their spread.", "Tensors have x along a and y in the plane of a and b, and a Born tensor is that of the atom at its site's listed position, with a row for each direction of the field. An element's sites are numbered in the structure's order.", "The structure's stability wasn't tested in HSE06.", "The remaining notes are on the crystal's structure and ground state.", "r²SCAN+rVV10 puts Cu's and Ag's filled d levels too high, so such a compound's gap is typically 0.6 to 1.1 eV too narrow, and can close."], "caution": "The crystal's structure or ground state is in some doubt; see the notes after the results.", "structure": {"cell": {"a": 5.566, "b": 5.547, "c": 5.979, "alpha": 91.21, "beta": 91.52, "gamma": 98.86}, "sites": [["Ag", "1a", 0, 0, 0], ["Ag", "1a", -0.0193, 1.0063, 0.497], ["As", "1a", 0.3631, 0.6145, 0.8093], ["P", "1a", 0.5843, 0.3532, 0.311], ["S", "1a", 0.2529, 0.4004, 0.1273], ["S", "1a", 0.3931, 0.2526, 0.6141], ["S", "1a", 0.6231, 0.9923, 0.2357], ["S", "1a", 0.975, 0.6401, 0.7444]], "relaxed_in": "r²SCAN+rVV10", "starting_structure": "a calculated one from the Alexandria database"}, "values": {"electronic_permittivity": 6.25, "refractive_index": 2.5, "principal_refractive_indices": [2.287, 2.573, 2.627], "birefringence": 0.34, "reflectance_below_the_gap": 0.184, "electronic_polarisability_Å3_per_formula_unit": 27.7, "electronic_permittivity_tensor": [[6.16, -0.79, -0.09], [-0.79, 5.91, 0.08], [-0.09, 0.08, 6.69]], "born_charges_e": [{"site": "Ag1", "mean": 0.86, "tensor": [[1.02, 0.13, -0.33], [0.03, 0.79, 0.25], [-0.34, 0.13, 0.76]]}, {"site": "Ag2", "mean": 0.88, "tensor": [[0.83, -0.01, 0.33], [0.12, 1.02, -0.28], [0.2, -0.29, 0.78]]}, {"site": "As", "mean": 2.12, "tensor": [[2.07, -0.81, 0.18], [-1.15, 2.22, 0], [-0.16, 0.69, 2.08]]}, {"site": "P", "mean": 1.64, "tensor": [[1.95, -1.17, -0.27], [-0.95, 1.22, 0.21], [0.56, -0.13, 1.76]]}, {"site": "S1", "mean": -1.16, "tensor": [[-1.32, 0.09, -0.25], [0.53, -0.73, 0.28], [-0.52, 0.28, -1.43]]}, {"site": "S2", "mean": -1.31, "tensor": [[-0.82, 0.55, 0.27], [0.16, -1.39, -0.26], [0.34, -0.42, -1.71]]}, {"site": "S3", "mean": -1.53, "tensor": [[-1.53, 1.08, 0.44], [0.3, -1.82, -0.51], [0.23, -0.39, -1.24]]}, {"site": "S4", "mean": -1.5, "tensor": [[-2.19, 0.15, -0.37], [0.96, -1.31, 0.32], [-0.31, 0.13, -1.02]]}]}, "ground_state": {"method": "r²SCAN+rVV10", "program": "our DFT code", "energy_above_hull_meV_per_atom": 108, "magnetic_order": "none"}, "repeats": [{"of": "the electrons' response", "report": ["Electronic permittivity: no result. By our estimate, VASP's finite fields in HSE06 would take longer for this cell and gap than we allow."]}], "notes_on_the_results": {"notes": ["The remaining notes are on the crystal's structure and ground state.", "The crystal's relaxation moved far from the starting structure."]}, "run_times": {"this_property": ["Our DFT code, HSE06 single point (8 atoms, 36 k-points): 31 s on 16 vCPUs (Intel Xeon).", "Our DFT code, HSE06 DFPT permittivity and Born charges with their ground state (8 atoms, 36 k-points, further k-points of its own for the field's response): 2.4 min on 16 vCPUs (Intel Xeon).", "Together these used 46 vCPU-minutes."]}}